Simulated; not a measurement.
{"formula": "RbTiO(PO4)", "space_group": "Pna2_1", "property": "point defect", "of": {"defect": "Al on Ti's site", "site": ["Ti", "4a", 0.2466, 0.7622, 0.817]}, "method": {"name": "r²SCAN supercell at one k-point, searched from several starting structures in PBEsol, relaxed in VASP, given its energies by single points in our DFT code, corrected for its size, and set against HSE06's band edges", "program": "VASP 6.6.1 for the supercells' structures, with our DFT code for their energies, our DFT code for the band edges and the permittivity, and pydefect 0.10.1 for the correction", "known_error": "Twenty-four acceptors' levels were 0.26 eV from measured ones on average, and mostly too deep; formation energies were 0.5 eV off for Schottky and Frenkel pairs, nearly all in halides, and a like calculation of neutral oxygen vacancies was 0.8 eV off. All those tests but the oxygen vacancies' had VASP's energies for the supercells, and not our DFT code's. The cells weren't relaxed again in our DFT code, which would usually change the energies only slightly. A capture's relaxation and emission peak are more sensitive to that."}, "notes": ["Charges from +1 to −1 were calculated, in a supercell of 128 atoms whose images lie 12.4 Å apart. There, at one mean-value k-point, away from Γ, VASP relaxed twelve defect structures with PBEsol, and then, with r²SCAN, the best at each charge that the defect held. A relaxation stops, often at its first step in the second functional, once it is predicted to gain under 4 meV more in the first or 8 meV in the second, and that gain is counted. One that runs out of steps may have up to 50 meV left. The size correction (after Kumagai and Oba) uses a static permittivity of 13 to 28 by axis. Of two sites it is on the one that is lowest at a charge of −1, by 0.19 eV in PBEsol. Its other charges were started only there, and on another site its levels may differ.", "The remaining notes are on the crystal's structure and ground state.", "In a wide-gap oxide of Ti, V, Nb, Ta, Mo or W, the gap in r²SCAN is typically 0 to 15% below the measured edge of absorption, by our tests."], "caution": "Some of these results are doubtful; see the notes after them.", "structure": {"cell": {"a": 12.981, "b": 6.525, "c": 10.551}, "sites": [["Rb", "4a", 0.1064, 0.1912, 0], ["Rb", "4a", 0.1165, 0.7828, 0.2487], ["Ti", "4a", 0.1287, 0.4986, 0.5675], ["Ti", "4a", 0.2466, 0.7622, 0.817], ["P", "4a", 0.0004, 0.3351, 0.3123], ["P", "4a", 0.1799, 0.0029, 0.5602], ["O", "4a", 0.0138, 0.4804, 0.4244], ["O", "4a", 0.0139, 0.5388, 0.6894], ["O", "4a", 0.095, 0.8035, 0.8337], ["O", "4a", 0.0978, 0.203, 0.292], ["O", "4a", 0.1133, 0.1922, 0.5887], ["O", "4a", 0.1141, 0.8136, 0.5301], ["O", "4a", 0.2208, 0.4589, 0.4306], ["O", "4a", 0.2227, 0.5511, 0.6837], ["O", "4a", 0.249, 0.4596, 0.1742], ["O", "4a", 0.2488, 0.5438, 0.9449]], "relaxed_in": "r²SCAN", "starting_structure": "a measured one from the Crystallography Open Database"}, "values": {"host_band_gap_eV": 4.79, "stable_charges": [1, 0, -1], "transition_levels": [{"charges": "+1/0", "above_valence_band_eV": 1.01, "below_conduction_band_eV": 3.77}, {"charges": "0/-1", "above_valence_band_eV": 1.31, "below_conduction_band_eV": 3.47}], "formation_energy_with_fermi_level_at_valence_band_top_eV": {"+1": 0.57, "0": 1.58, "-1": 2.9}, "formation_energy_with_fermi_level_in_mid_gap_eV": 0.5, "growth_for_these_energies": {"favours_the_defect": "most", "chemical_potentials_from_elements_at_0_K_eV": {"Al": -6.62, "Ti": -7.95}, "in_equilibrium_with": ["O₂ gas at 1000 K and 1 bar", "solid Al₂O₃ from the Materials Project", "solid Rb₃Al₂(PO₄)₃ from the Materials Project"]}, "unpaired_electrons": {"+1": 0, "0": 1, "-1": 0}, "capture_of_a_carrier": {"charge_before": 0, "captures": "electron", "zero_phonon_line_eV": 3.47, "relaxation_energy_eV": 1.58, "mean_phonon_energy_meV": 69, "huang_rhys_factor": 22.8, "classical_barrier_to_nonradiative_capture_eV": 0.57, "emission_peak_if_radiative_eV": 1.89, "emission_width_at_300_K_eV": 0.84}}, "ground_state": {"method": "r²SCAN", "program": "our DFT code", "energy_above_hull_meV_per_atom": 0, "magnetic_order": "none"}, "notes_on_the_results": {"notes": ["Aligned by the mean electrostatic potential, HSE06's valence-band top lies 0.77 eV below r²SCAN's, and its conduction-band bottom 0.50 eV above r²SCAN's, whose gap is 3.52 eV with the supercell's settings. Unless it is said below, a deep level stays put while those edges move, so its depth changes by that edge's shift.", "The formation energies and levels are from single points in our DFT code with r²SCAN, at the same k-point, on the structures that VASP relaxed: the perfect cell's and the defect's at charges of +1, 0 and −1. The elements' energies are our DFT code's too, as the chemical potentials are. The structures, the spins, the orbitals that decide which states count and the relaxation that follows a capture are VASP's. So are r²SCAN's own gap and band edges above, and the energy by which the perfect crystal traps a carrier, which therefore compares only roughly with the energies here.", "At a charge of −1, it has 6 O at 1.84 to 2.06 Å, where Ti had 6 O at 1.81 to 2.07 Å. At a charge of 0, with one unpaired electron and 71% of the atoms' spin on one O, it has 6 O at 1.84 to 2.01 Å, where Ti had 6 O at 1.81 to 2.07 Å. At a charge of +1, it has 6 O at 1.78 to 2.05 Å, where Ti had 6 O at 1.81 to 2.07 Å, and lies 0.3 Å off the site, and 2 O atoms have moved 0.6 to 0.8 Å off their sites, and two O have formed a bond of 1.51 Å.", "At a charge of 0 the defect can capture an electron from the conduction-band bottom, which frees 3.47 eV. The atoms then move, by 2.7 amu^½ Å in mass-weighted distance, and give 1.58 eV to phonons, so the emission peaks at 1.89 eV. Of that relaxation, 0.37 eV is the correction for the cell's size, mostly for the ions' polarisation beyond it. The motion and its forces are only those within the cell. By the forces that set off that motion, the phonons' mean energy is 69 meV, and so the Huang–Rhys factor is 23. That makes the band 0.78 eV wide at half its height in the cold, and 0.84 eV at 300 K. The two states' parabolas cross 0.57 eV up, which is the classical barrier to capture without light. Any error in HSE06's gap passes into these energies. Stiff modes rule the phonons' mean energy, so the Huang–Rhys factor is a lower bound. The electron is taken from its band's edge, though by this method it first traps itself in this crystal, by 0.80 eV, which would lower the zero-phonon line by as much. In our tests in GaN, this method's emission peaks were 0.15 to 0.9 eV too low.", "O₂ is taken as no richer than at 1000 K and 1 bar, and all else is at 0 K. With the Fermi level less than 1.89 eV below the conduction-band bottom its energy is below zero, so it would form until it had pushed the Fermi level back.", "By this method, the last hole at a charge of +1 is bound hardly more deeply, if at all, than one that traps itself in the perfect crystal, which gains 0.91 eV with its self-interaction avoided. So it may belong or pass to the host, and that charge may not be stable. This Al has no valence electron left to give once the defect's charge is −1, so at +1 the further holes are on the host's atoms. Only the nearest neighbours are listed, so longer bonds may be left out. In such a compound of Ti, HSE06's gap may be too wide as well as too narrow, and the levels' depths err with it. The edges' error also passes into the formation energies of charged states, and of those with a shallow or localised carrier."]}, "run_times": {"this_property": ["Our DFT code, r²SCAN single point (64 atoms, 12 k-points): 22 s on 4 vCPUs (AMD EPYC).", "Our DFT code, HSE06 single point (64 atoms, 8 k-points): 4.4 min on 32 vCPUs (Intel Xeon).", "Our DFT code, r²SCAN single point with band energies (64 atoms, 45 k-points, bands at 4 k-points): 23 s on 16 vCPUs (AMD EPYC).", "Our DFT code, r²SCAN DFPT Γ-point phonons, permittivity and Born charges with their ground state (64 atoms, 12 k-points, further k-points of its own for the field's response): 13 min on 16 vCPUs (Intel Xeon).", "pydefect, finite-size charge corrections, 13 runs: 2 to 5 s each on 4 vCPUs, summing to 33 s.", "Our DFT code, r²SCAN single point, 4 runs (128 atoms, 1 k-point): from 95 s (charged cell) to 3.8 min (spin-polarised) on 4 vCPUs (Intel Xeon), summing to 9.3 min.", "Its runs, timed or not, include those on the perfect crystal, and any on an element, but not those behind its hull of competing phases."]}}